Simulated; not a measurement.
{"formula": "MoCoNi4", "space_group": "C2/m", "property": "magnetocrystalline anisotropy and orbital moments", "method": {"name": "r²SCAN with spin–orbit coupling, in the projected form, by second variation, summed by tetrahedra", "program": "dft", "known_error": "On 20 ferromagnetic metals in our tests, given their measured structures and orders, it had the measured easy direction for 16 and the anisotropy constant within a factor of two for 10, but another order can reverse its sign. r²SCAN has no unique form for spins that can tilt. On 60 random magnets with small cells, in the DFT code but with smearing, older PAW data and coarser k-meshes, the spin–orbit part in its multicollinear form, which we trust less, differed from the projected form's by a median of 21%, and had the other sign for 6. In the projected form, second variation came within 10% of self-consistent runs for 56 of the 58 of those that had both."}, "notes": ["The anisotropy field is 2K/M, the magnetic hardness is √(K/μ₀M²), and the bound on the energy product is for a coercivity as large as that field.", "The anisotropy is for 0 K, and includes the dipolar energy. We haven't tested the orbital moments against measurements.", "An element's sites are numbered as they come in the structure.", "The remaining notes are on the crystal's structure and ground state.", "r²SCAN puts the magnetic metals Cr, Fe and Co too low in energy beside many of their compounds, so one that has been made can seem unstable, most of all where that element is among its competing phases.", "r²SCAN can give a metal moments that are too large, or that the real one lacks, and can choose the wrong order."], "structure": {"cell": {"a": 4.37, "b": 7.502, "c": 4.382, "beta": 109.25}, "sites": [["Mo", "2a", 0, 0, 0], ["Co", "2d", 0, 0.5, 0.5], ["Ni", "4g", 0, 0.335, 0], ["Ni", "4h", 0, 0.1685, 0.5]], "relaxed_in": "r²SCAN", "starting_structure": "a calculated one from the Alexandria database"}, "values": {"anisotropy_constant_MJ_per_m3": 0.88, "anisotropy_energy_meV_per_magnetic_atom": 0.37, "easy_axis": "[3 0 −4]", "hard_axis": "[1 0 0.86]", "direction_is_clear_of_the_k_point_error": true, "anisotropy_field_T": 3.9, "magnetic_hardness_parameter": 1.87, "bound_on_the_energy_product_kJ_per_m3": 63, "spin_magnetisation_T": 0.56, "orbital_moments_μB": {"spins along [3 0 −4]": {"Mo": -0.003, "Co": 0.077, "Ni1": 0.01, "Ni2": 0.034}, "spins along b": {"Mo": -0.004, "Co": 0.069, "Ni1": 0.01, "Ni2": 0.025}}}, "ground_state": {"method": "r²SCAN", "program": "dft", "energy_above_hull_meV_per_atom": 63, "magnetic_order": "ferromagnetic"}, "notes_on_the_results": {"notes": ["Spin–orbit coupling is added to the collinear state by second variation. In r²SCAN the spin moments within atomic spheres are Mo 0.08, Co 1.96, Ni1 0.22, Ni2 0.49 μB. The magnetic atoms are taken to be those of Co.", "The easiest direction is [3 0 −4]. Spins along b cost 0.372 meV per magnetic atom more, and along [1 0 0.86], the hardest, 0.400. The barrier between the first two is K = 0.88 MJ/m³, to within about 0.05 from the k-points and how they are summed.", "In meV per magnetic atom, the energy along b less that along [3 0 −4] is made of +0.338 from spin–orbit coupling in second variation with smearing, +0.041 from removing the smearing and −0.007 from the dipolar fields between the atoms (without a sample's shape). Half the change in each element's spin–orbit energy is Mo +0.000, Co +0.041, Ni +0.288. That splits what two elements cause together equally between them, and would add up to the first part if second order were exact.", "Orbital moments are means over a site's atoms, projected on orthogonalised (Löwdin) atomic orbitals, in second variation, and positive where parallel to the atom's spin.", "The dipolar part is summed over the spin density of the run without spin–orbit coupling. It leaves out each atom's field on itself, taking an atom to be all the points that lie nearest to it.", "In its projected form, r²SCAN sees the spin density only along the direction that is being tested, so a tilt of the spins away from that direction has no exchange field.", "The finest k-mesh has 4,608 points. The directions' energies are summed on it by tetrahedra, which have no smearing but converge more slowly with the k-mesh. The density, the spin and orbital moments and the elements' shares have a Gaussian smearing of 0.1 eV. The PAW data and the cutoff, of 561 eV, are the defaults of the DFT code."]}, "run_times": {"this_property": ["r²SCAN single point (6 atoms, 576 k-points, spin-polarised): 24 s on 4 vCPUs (Intel Xeon).", "NumPy and SciPy, dipolar sum over the spin density: 2 s on 4 vCPUs (Intel Xeon).", "r²SCAN single point with force-theorem magnetic anisotropy, continued from the converged state (6 atoms, 576 k-points, 4,608-point k-mesh for the non-self-consistent bands, spin-polarised): 3.5 min on 4 vCPUs (Intel Xeon).", "Together these used 16 vCPU-minutes."]}}